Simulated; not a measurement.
{"formula": "BaSrCr2O8", "space_group": "R-3", "property": "effective masses", "method": {"name": "r²SCAN without spin–orbit coupling or phonons, as the bare bands' conductivity masses, averaged over each edge's carriers at 300 K", "program": "The DFT code and BoltzTraP2 26.3.1"}, "notes": ["A carrier's mass is the harmonic mean over directions.", "The distance to the next band is the least at one k-point, among the states within 0.1 eV of the edge.", "Coordinates of k are in the reciprocal axes of the conventional cell.", "The remaining notes are on the crystal's structure and ground state.", "In a chromate or an alkali metal's vanadate, the gap in r²SCAN can be too wide, as four were by 15 to 23% in our tests."], "caution": "Some of these results are doubtful; see the notes after them.", "values": {"electron_mass_mₑ": 11, "electron_masses_by_direction_mₑ": {"in the ab plane": 12, "along c": 9.2}, "electron_density_of_states_mass_mₑ": 18, "effective_density_of_conduction_states_at_300_K_per_cm3": 1.8e+21, "conduction_bottom_at": "Γ", "distance_to_the_next_conduction_band_eV": 0.0, "hole_mass_mₑ": 5.1, "hole_masses_by_direction_mₑ": {"in the ab plane": 6.7, "along c": 3.5}, "hole_density_of_states_mass_mₑ": 11, "effective_density_of_valence_states_at_300_K_per_cm3": 9.4e+20, "valence_top_at": "zone-boundary point k = (0, 0.5, 1)", "distance_to_the_next_valence_band_eV": 0.0}, "structure": {"cell": {"a": 5.318, "c": 22.486}, "sites": [["Ba", "3a", 0, 0, 0], ["Sr", "3b", 0, 0, 0.5], ["Cr", "6c", 0, 0, 0.2553], ["O", "6c", 0, 0, 0.3279], ["O", "18f", 0.021, 0.3977, 0.4342]], "relaxed_in": "r²SCAN", "starting_structure": "a calculated one from the Alexandria database"}, "ground_state": {"method": "r²SCAN", "program": "dft", "energy_above_hull_meV_per_atom": 47, "magnetic_order": "none"}, "notes_on_the_results": {"notes": ["Two bands meet at the conduction bottom."], "on_the_method": {"known_error": "We have no test on bands as narrow as its electrons' and holes', whose masses depend strongly on the functional, and whose real carriers often hop as small polarons."}}, "run_times": {"this_property": ["r²SCAN single point with band energies (12 atoms, 49 k-points, bands at 56 k-points): 13 s on 4 vCPUs (AMD EPYC).", "r²SCAN single point with band energies, 4 runs (12 atoms, 49 k-points): from 8 s (bands at 152 k-points) to 19 s (bands at 320 k-points) on 16 vCPUs (AMD EPYC), summing to 59 s.", "BoltzTraP2, band interpolation and Boltzmann transport (12 atoms, 10 bands, 470 irreducible k-points): 8 s on 4 vCPUs (Intel Xeon).", "Together these used 17 vCPU-minutes."]}}